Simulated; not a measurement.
{"formula": "Hf5Ni2Pt", "space_group": "Ibam", "property": "plasma frequency and Fermi velocity", "method": {"name": "r²SCAN", "program": "The DFT code and BoltzTraP2 26.3.1", "known_error": "In our tests on 28 metals, its plasma frequencies missed the measured ones by 13% in the median and were mostly too high, most of all in the magnets Fe and FeSn, at 1.7 and 2.6 times the measured."}, "notes": ["BoltzTraP2 interpolated the bands from 6581 irreducible k-points. The sums over the Fermi surface are at 300 K, without spin–orbit coupling. The plasma frequency is Drude's, unscreened. All electrons are taken to have one mean free path λ, which isn't calculated. Correlations that make electrons heavier are left out."], "values": {"plasma_frequency_eV": 2.24, "rms_fermi_velocity_1e5_m_per_s": 1.89, "resistivity_times_mean_free_path_1e-16_ohm_m2": 19.9, "lowest_plasma_frequency_eV": 1.5, "highest_plasma_frequency_eV": 2.56, "resistivity_times_mean_free_path_along_best_axis_1e-16_ohm_m2": 15.9, "resistivity_times_mean_free_path_along_worst_axis_1e-16_ohm_m2": 38.0}, "structure": {"cell": {"a": 6.336, "b": 6.8, "c": 13.5}, "sites": [["Hf", "4c", 0, 0, 0], ["Hf", "16k", 0.1652, 0.3328, 0.1478], ["Ni", "8j", 0.1259, 0.6356, 0], ["Pt", "4a", 0, 0, 0.25]], "relaxed_in": "r²SCAN", "starting_structure": "a calculated one from the Alexandria database"}, "ground_state": {"method": "r²SCAN", "program": "dft", "energy_above_hull_meV_per_atom": 45, "magnetic_order": "none"}, "notes_on_the_results": {"notes": ["The plasma frequency is 2.56 eV along b, 2.50 along a and 1.50 along c, with a root mean square of 2.24. On their own k-mesh, these sums have 0.98 states per eV and atom at the Fermi level.", "The resistivity times λ is 15.9 × 10⁻¹⁶ Ω m² along b, 16.2 along a and 38.0 along c, with a harmonic mean of 19.9."]}, "run_times": {"this_property": ["r²SCAN single point with band energies, 20 runs (16 atoms, 147 k-points): from 30 s (bands at 54 k-points) to 7.3 min (bands at 823 k-points) on 16 vCPUs (Intel Xeon), summing to 56 min.", "BoltzTraP2, band interpolation and Boltzmann transport, 5 runs (16 atoms, 10 bands): from 5 s (54 irreducible k-points) to 62 s (2,226 irreducible k-points) on 4 vCPUs (AMD EPYC), summing to 89 s.", "BoltzTraP2, band interpolation and Boltzmann transport (16 atoms, 10 bands, 6,581 irreducible k-points): 2.3 min on 32 vCPUs (Intel Xeon).", "Together these used 16 vCPU-hours."]}}